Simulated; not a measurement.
{"formula": "La8Ir3PdTe4", "space_group": "R-3m", "property": "orbital make-up of the electronic states", "method": {"name": "r²SCAN+rVV10, with Löwdin's projections of the states", "program": "our DFT code", "known_error": "In our tests on 61 crystals, our DFT code and VASP agreed within 0.05 eV on a centre and 1 point on a share nine times in ten, but another choice of orbitals often changes a share by 10 to 60% of itself, and typically moves a centre by 0.1 eV, or by 0.3 for an early metal's d and 0.7 for a metal's p."}, "notes": ["Our DFT code projects the states on free atoms' orbitals, made orthogonal by Löwdin's method, and our own script averages over energy, so counts and shares are approximate.", "A shell's centre is the mean energy of the middle 80% of its filled states, over all its element's atoms, and its marks are the means around their 10% and 90% points. Its count includes its share of the bonds, so a formally empty shell has one too.", "Energies are from the Fermi level, and states are counted down to −12 eV, or −17 for La 5d, Te 5s and Te 5p. A shell may have gaps between its marks, so its centre is a mean and needn't be a level. Weight in a distant band can pull a mark far out, and the centre too.", "Densities of states are of both spins, and are converged to about 5%, except beside narrow peaks and in dips. Those at the Fermi level are averaged over about 0.1 eV, so beside a steep edge they take in its tail.", "The rest of the states lies in shells that aren't named, such as most elements' outer s, or in no orbital, as between the atoms. Most metals' empty p shells aren't projected on, so their neighbours' counts and shares take in part of that weight.", "The d shell of La is wide enough to take in part of the neighbours' states, so its weight in the filled states and at the Fermi level can be too high.", "The f shell of La is empty in the free atom, so its count is mixed in from other states, and its weight in the filled states and at the Fermi level depends much on the projection.", "These states are calculated without spin–orbit coupling, which would split Ir 5d and Te 5p."], "values": {"filled_shells": {"La 5d": {"electrons_per_atom": 2.0, "centre_eV": -2.67, "lower_mark_eV": -5.2, "upper_mark_eV": -0.3}, "La 4f": {"electrons_per_atom": 0.2, "centre_eV": -2.23, "lower_mark_eV": -3.3, "upper_mark_eV": -0.6}, "Ir 5d": {"electrons_per_atom": 8.1, "centre_eV": -2.5, "lower_mark_eV": -3.2, "upper_mark_eV": -2.0}, "Pd 4d": {"electrons_per_atom": 9.3, "centre_eV": -3.51, "lower_mark_eV": -3.9, "upper_mark_eV": -2.8}, "Te 5s": {"electrons_per_atom": 1.6, "centre_eV": -11.37, "lower_mark_eV": -11.6, "upper_mark_eV": -10.9}, "Te 5p": {"electrons_per_atom": 4.4, "centre_eV": -3.04, "lower_mark_eV": -4.1, "upper_mark_eV": -1.8}}, "states_at_the_fermi_level_per_eV_per_atom": 0.8, "mean_states_per_eV_per_atom_in_ranges_from_the_fermi_level": {"−1.5 to 0 eV": 0.21, "−0.3 to 0 eV": 0.6, "0 to 0.3 eV": 0.62, "0 to 1.5 eV": 0.81}, "shares_at_the_fermi_level_percent": {"La 5d": 63, "Te 5p": 7, "La 4f": 6, "Ir 5d": 3, "the rest": 20}, "states_at_the_fermi_level_per_eV_per_atom_of_its_element": {"La 5d": 1.01, "La 4f": 0.097, "Ir 5d": 0.11, "Pd 4d": 0.055, "Te 5s": 0.015, "Te 5p": 0.23}}, "structure": {"cell": {"a": 8.565, "c": 22.81}, "sites": [["La", "6c", 0, 0, 0.2366], ["La", "18h", 0.1618, 0.8382, 0.0963], ["Ir", "9d", 0.5, 0, 0.5], ["Pd", "3b", 0, 0, 0.5], ["Te", "3a", 0, 0, 0], ["Te", "9e", 0.5, 0, 0]], "relaxed_in": "r²SCAN+rVV10", "starting_structure": "a calculated one from the Alexandria database"}, "ground_state": {"method": "r²SCAN+rVV10", "program": "our DFT code", "energy_above_hull_meV_per_atom": 39, "magnetic_order": "none"}, "notes_on_the_results": {"notes": ["Within 1.5 eV of the Fermi level the density of states, per eV and atom and averaged over about 0.1 eV, is highest (1.56) at +1.20 eV. It stays above half of that from +0.53 to +1.33 eV. Unaveraged, it is under 0.002, as in a gap or a very light band, from about −1.37 to −1.17 eV."]}, "run_times": {"this_property": ["Our DFT code, r²SCAN+rVV10 single point with density of states (16 atoms, 5×5×5 k-mesh, 10×10×10 k-mesh for the density of states): 92 s on 16 vCPUs (Intel Xeon)."]}}